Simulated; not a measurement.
{"formula": "YAgSn", "space_group": "P6_3mc", "property": "Seebeck coefficient against doping and temperature", "of": {"carriers": "holes"}, "method": {"name": "Boltzmann equation at a constant relaxation time, on r²SCAN's bands with spin–orbit coupling", "program": "The DFT code and BoltzTraP2 26.3.1", "known_error": "In our tests on six undoped semimetals at 300 K, it had the wrong sign in four, and missed the measured coefficients by 9 to 177 μV/K. In later tests with the DFT code on ScAs and WSi₂, whose bands overlap by over 1 eV, it had the right signs, and missed their small coefficients by up to 7 μV/K. Our only test on a doped crystal whose bands overlap by over 0.1 eV in r²SCAN was Cu₃SbSe₄, which is really a semiconductor, and there it missed measured coefficients by up to 340 μV/K."}, "notes": ["Each mass is that of one parabolic band with as many holes and the same conductivity or Seebeck coefficient. Those are of the holes alone, and count the undoped crystal's own among them.", "The values without an axis are for grains of all orientations side by side.", "While one sign of carrier conducts, the coefficient depends on how the relaxation time changes with energy, and not on its length. The second set of values has scattering in proportion to the density of states, which in doped crystals missed measurements by more, nearly always falling short, and sometimes had the wrong sign. Among undoped semimetals it had the measured sign in CoSi, NbP, NbAs, TaAs and ScAs, but on r²SCAN's bands not in Fe₂VAl.", "Doping only moves the Fermi level in the static crystal's bands, which is crude at 10²¹ per cm³. Phonon drag and polarons are left out, and whether the crystal can be so doped or so heated isn't calculated."], "caution": "Some of these results are doubtful; see the notes after them.", "values": {"net_doping_per_cm3": [1e+18, 1e+19, 1e+20, 1e+21], "seebeck_coefficient_microvolt_per_K": {"300 K": [-15, -15, -15, 13], "600 K": [-26, -26, -24, 24], "900 K": [-29, -29, -26, 30]}, "seebeck_coefficient_with_scattering_by_density_of_states_microvolt_per_K": {"300 K": [12, 12, 14, -24], "600 K": [26, 26, 26, -24], "900 K": [28, 27, 25, -13]}, "seebeck_coefficient_by_axis_microvolt_per_K": {"a": {"300 K": [-14, -14, -14, 9], "600 K": [-25, -24, -23, 17], "900 K": [-28, -28, -26, 21]}, "c": {"300 K": [-19, -19, -17, 29], "600 K": [-33, -32, -27, 52], "900 K": [-36, -35, -27, 63]}}, "conductivity_over_relaxation_time_1e18_per_ohm_m_s": {"300 K": [65, 65, 62, 57], "600 K": [65, 65, 63, 60], "900 K": [66, 66, 65, 64]}, "conductivity_over_relaxation_time_by_axis_1e18_per_ohm_m_s": {"a": {"300 K": [82, 82, 79, 67], "600 K": [82, 81, 79, 70], "900 K": [82, 82, 80, 75]}, "c": {"300 K": [31, 31, 29, 37], "600 K": [32, 32, 31, 39], "900 K": [35, 35, 34, 42]}}, "undoped_seebeck_coefficient_microvolt_per_K": {"300 K": -15, "600 K": -26, "900 K": -29}, "undoped_seebeck_coefficient_with_scattering_by_density_of_states_microvolt_per_K": {"300 K": 12, "600 K": 26, "900 K": 28}, "undoped_seebeck_coefficient_by_axis_microvolt_per_K": {"a": {"300 K": -14, "600 K": -25, "900 K": -28}, "c": {"300 K": -19, "600 K": -33, "900 K": -36}}, "undoped_conductivity_over_relaxation_time_1e18_per_ohm_m_s": {"300 K": 65, "600 K": 65, "900 K": 66}, "undoped_conductivity_over_relaxation_time_by_axis_1e18_per_ohm_m_s": {"a": {"300 K": 82, "600 K": 82, "900 K": 82}, "c": {"300 K": 31, "600 K": 32, "900 K": 35}}, "undoped_carriers_of_each_sign_per_cm3": {"300 K": 3.6e+20, "600 K": 3.9e+20, "900 K": 4.5e+20}, "fermi_level_below_the_valence_band_top_eV": {"300 K": [0.64, 0.64, 0.66, 0.92], "600 K": [0.65, 0.65, 0.67, 0.91], "900 K": [0.67, 0.67, 0.69, 0.9]}, "conductivity_mass_in_electron_masses": {"300 K": [0.24, 0.24, 0.25, 0.49], "600 K": [0.26, 0.26, 0.27, 0.48], "900 K": [0.29, 0.29, 0.3, 0.48]}, "seebeck_mass_in_electron_masses": {"300 K": [0.21, 0.21, 0.21, 0.44], "600 K": [0.21, 0.21, 0.21, 0.48], "900 K": [0.24, 0.24, 0.24, 0.52]}, "highest_power_factor_over_relaxation_time_1e10_W_per_m_K2_s": {"300 K": 0.99, "600 K": 3.5, "900 K": 5.7}, "doping_at_that_power_factor_per_cm3": {"300 K": 1e+21, "600 K": 1e+21, "900 K": 1e+21}, "seebeck_coefficient_at_that_power_factor_microvolt_per_K": {"300 K": 13, "600 K": 24, "900 K": 30}, "overlap_of_these_bands_eV": 0.79}, "structure": {"cell": {"a": 4.705, "c": 7.447}, "sites": [["Y", "2a", 0, 0, 0], ["Ag", "2b", "1/3", "2/3", 0.1854], ["Sn", "2b", "1/3", "2/3", 0.7806]], "relaxed_in": "r²SCAN", "starting_structure": "a calculated one from the Materials Project"}, "ground_state": {"method": "r²SCAN", "program": "dft", "energy_above_hull_meV_per_atom": 0, "magnetic_order": "none"}, "notes_on_the_results": {"notes": ["The undoped crystal's own electrons and holes change the coefficient by 10 μV/K or more up to 10²⁰ per cm³ at 300 K, up to 10²⁰ at 600 K and up to 10²¹ at 900 K, and the second set's often at heavier doping and lower temperature too. Those values, of which some even have their sign reversed, hang on the overlap, and on giving electrons and holes the same relaxation time. r²SCAN can close a real gap. HSE06 gives these bands no gap.", "The bands have an overlap of 0.79 eV, against an overlap of 0.76 eV without spin–orbit coupling. A narrow gap or an overlap can change much with the method, and these results with it.", "Within 0.3 eV of their top, the valence bands have maxima at a point near k = (0, 0, 0.17) (2 valleys). Here k is in the reciprocal axes of the conventional cell. Valleys with a barrier of under 15 meV between them count as one.", "BoltzTraP2 interpolated the bands from 661 k-points that symmetry leaves distinct, and misses further points in and around the overlap by about 1 meV.", "If the real crystal has a gap, even HSE06 may leave it too narrow or closed, since the structure was relaxed without one, which can move the bonds that set it.", "The undoped values hang on the overlap, and the coefficient above all on the assumption that electrons and holes have the same relaxation time. At 300, 600 and 900 K the two sets disagree even in its sign, so the bands alone don't settle it.", "The highest power factor is sought among the dopings of 10¹⁷ to 10²¹ per cm³ that give the coefficient the carriers' own sign, and leave the Fermi level within 0.5 eV of the overlap. At 300, 600 and 900 K it is still rising at one of those limits. At 300, 600 and 900 K its coefficient is under 100 μV/K in size, so the carriers' own conduction of heat would leave a poor thermoelectric.", "The remaining notes are on the crystal's structure and ground state.", "Learned potentials relaxed some other structures of this formula and put them higher, and DFT didn't calculate them, so one may still be lower."]}, "run_times": {"this_property": ["r²SCAN+SOC single point with band energies, 4 runs (6 atoms, 486 k-points): from 16 s (bands at 30 k-points) to 51 s (bands at 245 k-points) on 16 vCPUs (AMD EPYC), summing to 2.5 min.", "BoltzTraP2, band interpolation and Boltzmann transport (6 atoms, 22 bands, 661 irreducible k-points): 32 s on 4 vCPUs (Intel Xeon).", "BoltzTraP2, band interpolation and search for valleys (6 atoms, 22 bands, 661 irreducible k-points): 24 s on 4 vCPUs (Intel Xeon).", "Together these used 43 vCPU-minutes."]}}